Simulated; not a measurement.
{"formula": "K2In2Se3", "space_group": "C2/m", "property": "electric field gradients and quadrupole couplings", "method": {"name": "r²SCAN+rVV10", "program": "dft", "known_error": "In our tests on 74 crystals, 83 quadrupole couplings of various elements lay typically 10% from the measured ones, and within 25% four times in five, though small ones can be far off."}, "notes": ["The gradients are for atoms at rest. Vzz is the tensor's principal value of largest size. A coupling is the size of eQVzz/h, for the isotope's tabulated quadrupole moment Q (Stone, IAEA, INDC(NDS)-0833, 2021). A site's number counts its element's sites in the structure's order.", "Spin–orbit coupling is left out, which can move the gradients at and beside In. In our tests it moved some heavy elements' by next to nothing, and Bi's in Bi₂Se₃ by over half.", "The remaining notes are on the crystal's structure and ground state.", "The gap in r²SCAN+rVV10 is typically 20 to 30% too narrow, by our tests."], "values": {"sites": {"K1": {"Vzz_1e21_V_per_m2": -1.43, "asymmetry": 0.16, "isotope": "39K", "quadrupole_coupling_size_MHz": 2.09, "highest_NQR_line_MHz": 1.05}, "K2": {"Vzz_1e21_V_per_m2": -1.67, "asymmetry": 0.17, "isotope": "39K", "quadrupole_coupling_size_MHz": 2.44, "highest_NQR_line_MHz": 1.23}, "K3": {"Vzz_1e21_V_per_m2": -1.19, "asymmetry": 0.27, "isotope": "39K", "quadrupole_coupling_size_MHz": 1.73, "highest_NQR_line_MHz": 0.877}, "In": {"Vzz_1e21_V_per_m2": -11.7, "asymmetry": 0.03, "Vzz_axis": "towards a neighbouring In", "isotope": "115In", "quadrupole_coupling_size_MHz": 218, "highest_NQR_line_MHz": 36.3}, "Se1": {"Vzz_1e21_V_per_m2": -19.2, "asymmetry": 0.73}, "Se2": {"Vzz_1e21_V_per_m2": -19.6, "asymmetry": 0.68}}}, "structure": {"cell": {"a": 7.339, "b": 12.678, "c": 9.616, "beta": 104.54}, "sites": [["K", "2a", 0, 0, 0], ["K", "2d", 0, 0.5, 0.5], ["K", "4g", 0, 0.3402, 0], ["In", "8j", 0.0486, 0.168, 0.6483], ["Se", "4i", 0.2475, 0, 0.7594], ["Se", "8j", 0.2412, 0.1697, 0.2341]], "relaxed_in": "r²SCAN+rVV10", "starting_structure": "a guess, made by putting other elements into another crystal's structure, and relaxing or resizing it with learned potentials"}, "ground_state": {"method": "r²SCAN+rVV10", "program": "dft", "energy_above_hull_meV_per_atom": 0, "magnetic_order": "none"}, "notes_on_the_results": {"notes": ["By Löwdin's projections, In's p orbital along the axis of Vzz holds 0.72 electrons, and the two across it 0.50 each on average. These counts move charge from anions to cations, so they compare only between sites with like neighbours, and to about 0.03 electron. In our tests such counts followed large changes of a gradient, but not always those of about 10%."]}, "run_times": {"this_property": ["r²SCAN+rVV10 single point with electric field gradients (14 atoms, 100 k-points): 17 s on 16 vCPUs (Intel Xeon).", "r²SCAN+rVV10 single point (14 atoms, 100 k-points): 28 s on 16 vCPUs (Intel Xeon).", "Together these used 12 vCPU-minutes."]}}